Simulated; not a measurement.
{"formula": "Gd4IrCd", "space_group": "F-43m", "property": "electric field gradients and quadrupole couplings", "method": {"name": "r²SCAN", "program": "dft", "known_error": "These runs use the DFT code's usual PAW data, as the ground state did."}, "notes": ["The gradients are for atoms at rest. Vzz is the tensor's principal value of largest size. A coupling is the size of eQVzz/h, for the isotope's tabulated quadrupole moment Q (Stone, IAEA, INDC(NDS)-0833, 2021). A site's number counts its element's sites in the structure's order.", "Spin–orbit coupling is left out, which can move the gradients at and beside Gd and Ir. In our tests it moved some heavy elements' by next to nothing, and Bi's in Bi₂Se₃ by over half.", "The gradient at Gd1, Gd2 and Gd3 is less sure than the known error says: in our tests on three metals, Gd's was 0.4 to 1.6 times the measured one.", "The remaining notes are on the crystal's structure and ground state.", "r²SCAN can choose the wrong magnetic order in a metal."], "caution": "The crystal's structure or ground state is in some doubt; see the notes after the results.", "structure": {"cell": {"a": 13.733}, "sites": [["Gd", "16e", 0.098, 0.098, 0.098], ["Gd", "24f", 0.3115, 0, 0], ["Gd", "24g", 0.5594, 0.25, 0.25], ["Ir", "16e", 0.8911, 0.8911, 0.8911], ["Cd", "16e", 0.3295, 0.3295, 0.3295]], "relaxed_in": "r²SCAN", "starting_structure": "a calculated one from the Open Quantum Materials Database"}, "values": {"sites": {"Gd1": {"Vzz_1e21_V_per_m2": -3.94, "asymmetry": 0.29, "isotope": "155Gd", "quadrupole_coupling_size_MHz": 121, "highest_NQR_line_MHz": 61.4}, "Gd2": {"Vzz_1e21_V_per_m2": 2.62, "asymmetry": 0.15, "isotope": "155Gd", "quadrupole_coupling_size_MHz": 80.4, "highest_NQR_line_MHz": 40.3}, "Gd3": {"Vzz_1e21_V_per_m2": -15.2, "asymmetry": 0.04, "isotope": "155Gd", "quadrupole_coupling_size_MHz": 468, "highest_NQR_line_MHz": 234}, "Ir": {"Vzz_1e21_V_per_m2": 26.8, "asymmetry": 0.14, "Vzz_axis": "along ⟨111⟩", "isotope": "191Ir", "quadrupole_coupling_size_MHz": 528, "highest_NQR_line_MHz": 265}, "Cd": {"Vzz_1e21_V_per_m2": -2.0, "asymmetry": 0.64}}}, "ground_state": {"method": "r²SCAN", "program": "dft", "energy_above_hull_meV_per_atom": 0, "magnetic_order": "ferrimagnetic", "kind_of_order_is_decided_in_this_method": false}, "notes_on_the_results": {"notes": ["Among the atoms of Ir, Vzz lies along 4 different directions.", "By Löwdin's projections in the DFT code, Ir's d orbitals hold 8.11 electrons, and dxy + dx²−y² − (dxz + dyz)/2 − dz² is −0.03, with z along the axis of Vzz. These counts move charge from anions to cations, so they compare only between sites with like neighbours, and to about 0.03 electron. A positive imbalance makes Vzz more positive, but uneven p orbitals, which aren't counted, often outweigh it.", "The gradient at Ir is less sure than the known error says.", "At Gd1, Gd2, Gd3 and Cd, a coarser mesh of k-points may change the gradient by up to a quarter, or by 0.04 × 10²¹ V/m² where it is small.", "The gradients are those of the magnetic state, whose order, uneven filling of the orbitals or slight distortion can give a site a gradient or an asymmetry that the structure's symmetry forbids. Where it makes a site's atoms differ, the largest is given. Vzz runs from +22.9 to +26.8 at Ir, from −3.94 to −3.46 at Gd1, from +1.04 to +2.62 at Gd2, from −15.2 to −12.0 at Gd3 and from −2.00 to +0.48 at Cd. An NQR line leaves out the hyperfine field of that order, which would split it.", "The remaining notes are on the crystal's structure and ground state.", "The magnetic order is undecided, since the lowest states are too close to rank with confidence.", "In its magnetic order, a distortion strains the crystal by up to 0.7% and shifts atoms by up to 0.05 Å, which is averaged out in the structure that is given."]}, "run_times": {"this_property": ["r²SCAN single point with electric field gradients (24 atoms, 7×7×7 k-mesh, spin-polarised): 13 min on 16 vCPUs (Intel Xeon).", "r²SCAN single point with electric field gradients on a coarser k-mesh as a check (24 atoms, 5×5×5 k-mesh, spin-polarised): 5.6 min on 16 vCPUs (Intel Xeon).", "r²SCAN single point (24 atoms, 5×5×5 k-mesh, spin-polarised): 2.6 min on 16 vCPUs (AMD EPYC).", "Together these used 5.6 vCPU-hours."]}}